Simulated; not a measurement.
{"formula": "FrMg4Bi2Sb", "space_group": "P4/mmm", "property": "spin–orbit splittings at the band edges", "method": {"name": "r²SCAN with spin–orbit coupling", "program": "dft", "known_error": "In our tests on 11 semiconductors with no atom heavier than tellurium, r²SCAN's split-off energies were typically 5% under the measured ones (in Carrier and Wei, arXiv:cond-mat/0403409), while its gaps are usually too narrow, and its spin splittings have had only one test against measurement (Sakano et al., arXiv:1205.3005)."}, "notes": ["The bands, and so the gap, were made self-consistent with spin–orbit coupling, with no atom moved.", "The crystal has an inversion, which with time reversal keeps every level twofold, so no band's spins are split.", "The remaining notes are on the crystal's structure and ground state.", "Nearly all the compounds of Fr from which the hull is built are copies of like elements' compounds, so a missing competing phase is likelier than usual.", "The ground state's two gaps alone don't show whether spin–orbit coupling has inverted the bands.", "Without spin–orbit coupling, the gap in r²SCAN+rVV10 of a compound of Pb, Bi or Po can be far wider than the real one, as it is in PbTe and Bi₂Te₃.", "With spin–orbit coupling a gap in r²SCAN+rVV10 is usually too narrow, unless the bands are inverted, so it needn't be nearer the real one than the gap without."], "caution": "Some of these results are doubtful; see the notes after them.", "values": {"r²SCAN_gap_without_the_coupling_eV": 1.22, "r²SCAN_gap_with_the_coupling_eV": 0.71, "valence_top_at": "Γ", "conduction_bottom_at": "M", "valence_spin_splitting_meV": 0, "valence_spin_splitting_coefficient_α_eV_Å": 0, "conduction_spin_splitting_meV": 0, "conduction_spin_splitting_coefficient_α_eV_Å": 0}, "structure": {"cell": {"a": 4.766, "c": 11.587}, "sites": [["Fr", "1a", 0, 0, 0], ["Mg", "4i", 0, 0.5, 0.3434], ["Bi", "2h", 0.5, 0.5, 0.2037], ["Sb", "1b", 0, 0, 0.5]], "relaxed_in": "r²SCAN+rVV10", "starting_structure": "a guess, made by putting other elements into another crystal's structure, with its cell estimated from like compounds, by learned potentials and a fit to DFT's volumes"}, "ground_state": {"method": "r²SCAN+rVV10", "program": "dft", "energy_above_hull_meV_per_atom": 0, "magnetic_order": "none"}, "notes_on_the_results": {"notes": ["In so narrow a gap the coupling may have inverted the bands, which this calculation doesn't check.", "Without the coupling, the valence edge at Γ has three levels within 13 meV. With it, the second pair of levels there lies 28 meV lower than the first, and the third 774 meV lower. The closest fit to one threefold level has a split-off energy of 759 meV. That doesn't count as a value, since without the coupling another level lies 673 meV lower, and the coupling here may be strong enough to mingle the two.", "Without the coupling, the conduction edge isn't a threefold level that lies clear of the other bands, so it gets no split-off energy."]}, "run_times": {"this_property": ["r²SCAN single point, 2 runs (8 atoms): 3 s (32 k-points) and 7 s (144 k-points) on 4 vCPUs (AMD EPYC).", "r²SCAN single point with band energies, 2 runs (8 atoms, 32 k-points): 17 s (bands at 23 k-points) and 27 s (bands at 46 k-points) on 4 vCPUs (Intel Xeon).", "r²SCAN+SOC single point with band energies (8 atoms, 32 k-points, with a search for the band edges over many further k-points): 2.7 min on 16 vCPUs (Intel Xeon).", "Together these used 47 vCPU-minutes."]}}